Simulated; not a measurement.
{"formula": "Mg6CrS8", "space_group": "Fm-3m", "property": "magnetic moments under pressure", "method": {"name": "r²SCAN, from cells of slightly less and more volume with the shape and atoms relaxed, at 0 K", "program": "dft", "known_error": "In our tests of r²SCAN on three strongly magnetic metals, the net moment's fall with pressure was within 12% of the measured one in two of them, but three times too small in YFe₂, and in 29 crystals whose d ln m/d ln V was 1 or more, another meta-GGA found no magnetic order in half, and typically differed by a factor of two in the rest."}, "notes": ["The remaining notes are on the crystal's structure and ground state.", "Without a U, r²SCAN can turn an insulating sulfide or selenide with moments into a metal, as r²SCAN did GaV₄S₈ in our tests, though most such metals had no gap in HSE06 either.", "r²SCAN can give a metal moments that are too large, or that the real one lacks, and can choose the wrong order."], "caution": "The crystal's structure or ground state is in some doubt; see the notes after the results.", "structure": {"cell": {"a": 10.315}, "sites": [["Mg", "24d", 0, 0.25, 0.25], ["Cr", "4a", 0, 0, 0], ["S", "8c", 0.25, 0.25, 0.25], ["S", "24e", 0.2359, 0, 0]], "relaxed_in": "r²SCAN", "starting_structure": "a calculated one from the Alexandria database"}, "values": {"log_moment_slope_with_log_volume": 0.66, "hydrostatic_bulk_modulus_GPa": 70.5}, "ground_state": {"method": "r²SCAN", "program": "dft", "energy_above_hull_meV_per_atom": 71, "magnetic_order": "ferromagnetic", "kind_of_order_is_decided_in_this_method": false}, "notes_on_the_results": {"notes": ["With 2% less and more volume (steps of 0.02 in ln V), and the shape and atoms relaxed, in the same magnetic order, the pressure changes by +1.47 and −1.35 GPa, which is a bulk modulus of 70.5 GPa.", "The integral of the spin density's size, which is 0.25 μB per atom, changes by −1.26% when squeezed and by +1.36% when stretched, so d ln m/d ln V is 0.66. The net moment changes by +0.030 and −0.033 μB per formula unit.", "The remaining notes are on the crystal's structure and ground state.", "The magnetic order is undecided, since the lowest states are too close to rank with confidence.", "The ground state's Fermi level lies about 0.2 eV below a gap of about 2.1 eV, with 1 hole between them for every 15 atoms."]}, "run_times": {"this_property": ["r²SCAN relaxation in a fixed cell, 3 runs (15 atoms, 7×7×7 k-mesh, spin-polarised): from 11 s (1 step) to 15 s (3 steps) on 16 vCPUs (AMD EPYC), summing to 40 s."]}}